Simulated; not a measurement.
{"formula": "Y3Zn2Si3", "space_group": "Cmcm", "property": "optical response and colour of a metal", "method": {"name": "r²SCAN", "program": "dft", "known_error": "In our tests on 21 metals, its reflectance near 633 nm missed the measured one by 4 percentage points in the median, but by 19 to 28 in copper, TiN and AuAl₂, and in an earlier test by 38 in VN."}, "notes": ["The spectrum is that of independent particles, without local fields or spin–orbit coupling. The free electrons' damping isn't calculated, but taken as 0.1 eV. The transitions between bands are smeared by 0.1 eV, and their lifetimes, which would smooth peaks and dips, are left out.", "A reflectance is a flat surface's at normal incidence, and the colour is that of its mirror reflection in daylight. They and ε are means over polarisations. The film is free-standing and has that mean ε, and the sunlight is AM1.5G. The sphere is far smaller than the wavelength, and a value for a range is a mean over photon energy. The dip is the lowest clear local minimum from 390 to 750 nm, and its place is only rough.", "The lowest plasmon is taken as the first energy at which ε₁ rises through zero with an ε₂ under 2, or under 5 if that zero is sharp. The strongest peak of energy loss can lie far higher. Over 8 eV ε₁ often grazes zero, so the plasmon can be many eV wide, and another zero could have counted. Its energy hasn't been tested against measurement."], "values": {"unscreened_plasma_energy_of_free_electrons_eV": 2.76, "least_unscreened_plasma_energy_over_polarisations_eV": 2.42, "polarisation_of_plasmon_and_onset": "along a", "lowest_plasmon_eV": 14.94, "interband_onset_eV": null, "reflectance_percent": {"450 nm": 46, "550 nm": 48, "633 nm": 43, "650 nm": 44}, "permittivity_at_633_nm": {"ε1": 6.3, "ε2": 15}, "dip_in_reflectance": {"wavelength_nm": 620, "reflectance_percent": 43}, "interband_ε2": {"0.5 eV": 51, "0.75 eV": 40, "1 eV": 22, "1.25 eV": 15, "1.5 eV": 15, "2 eV": 15, "3 eV": 12, "5 eV": 9.7}, "colour_CIELAB": {"L*": 74, "a*": -3, "b*": 1, "C*": 3}, "sunlight_absorbed_by_an_opaque_piece_percent": 50, "daylight_through_a_10_nm_film_percent": 27, "width_of_hyperbolic_range_eV": 0.0, "absorption_of_a_small_sphere_in_water_um2_per_um3": {"400 to 700 nm": 15, "700 to 1350 nm": 7.6}, "mean_interband_ε2_from_800_to_2500_nm": 26}, "structure": {"cell": {"a": 4.095, "b": 10.675, "c": 14.812}, "sites": [["Y", "4c", 0, 0.0644, 0.25], ["Y", "8f", 0, 0.3584, 0.0971], ["Zn", "8f", 0, 0.3536, 0.6191], ["Si", "4c", 0, 0.7879, 0.25], ["Si", "8f", 0, 0.0785, 0.0539]], "relaxed_in": "r²SCAN", "starting_structure": "a calculated one from the Alexandria database"}, "ground_state": {"method": "r²SCAN", "program": "dft", "energy_above_hull_meV_per_atom": 88, "magnetic_order": "none"}, "notes_on_the_results": {"notes": ["The free electrons' plasma energy is 2.76 eV (3.1 along a, 2.4 along b and 2.7 along c). The plasmon is given for light polarised along a, where the crystal conducts best. That polarisation's ε₁ first rises through zero at 1.25 eV, but with an ε₂ of 13 that is too damped to count as a plasmon. The lowest zero that is sharp, or has little loss, is the plasmon at 14.94 eV.", "For light polarised along a, the ε₂ of the transitions between bands is already over 1 at 0.3 eV, the lowest energy that is looked at, so no onset is given. A clear window, in which it stays under 1 just above the plasmon, is looked for only where the plasmon lies under 5 eV.", "At 633 nm, by axis, ε is 3.7 + 9.9i along a, 5.2 + 15i along b and 10 + 20i along c. Depending on the polarisation, it reflects 37% along a, 45% along b and 49% along c, a contrast of 12 points.", "The absorption of a small sphere of it in water has no strong, clear peak between 0.5 and 5 eV, but rises to 53 μm² per μm³ by 5 eV. The sphere's plasmon needs ε₁ near −3.5 and a small ε₂.", "From 2.65 eV to 3.20 eV, ε₁ is negative for one polarisation and positive for another, and that is the widest of several such stretches. But to count as hyperbolic it has to be larger in size than ε₂ in both, and no such range is 0.05 eV wide. Within that stretch it comes nearest at 2.80 eV, where ε is 5.3 + 12i along a, 1.6 + 14i along b and −1.6 + 15i along c."]}, "run_times": {"this_property": ["r²SCAN single point with independent-particle optics (16 atoms, 192 k-points, 193 bands, k·p interpolation between the k-points): 5.1 min on 4 vCPUs (Intel Xeon)."]}}